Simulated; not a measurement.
{"formula": "C36H16F10O2", "space_group": "P-1", "property": "relaxed structure and formation energy", "method": {"name": "r²SCAN+rVV10", "program": "dft", "known_error": "On molecular and organic crystals with hydrogen in our tests, none with a Hubbard U, it put 14 formation energies 0.1 eV per atom below their measured enthalpies, and made volumes 5% too small, on average. Its competing phases and elements may have used any of our builds. Put on one zero, their energies agreed within 0.13 meV per atom in nine of ten, but about one magnetic run in fifty ended in another state."}, "notes": ["The hull is built from a list of measured and predicted phases of these elements, in the same method. Most of those were relaxed by a learned potential and then loosely by DFT, which in a few left the potential's cell as it was.", "The formation energy leaves out zero-point energy, which matters with so much hydrogen.", "The cohesive energy is relative to free atoms, and not to free molecules.", "An organic compound can lie far above the hull and still keep, since its bonds change only over high barriers.", "The groups are judged by their atoms' distances, and leave out bonds to metals.", "A label such as C1 counts that element's sites, in the structure's order.", "The formation energy is relative to graphite, H₂ molecules, O₂ molecules and F₂ molecules.", "Our list of phases has no other structure of this formula, so none was compared."], "caution": "Some of these results are doubtful; see the notes after them.", "structure": {"cell": {"a": 4.834, "b": 9.388, "c": 14.427, "alpha": 99.19, "beta": 98.59, "gamma": 97.25}, "sites": [["C", "2i", 0.0236, 0.3549, 0.3646], ["C", "2i", 0.0265, 0.1791, 0.786], ["C", "2i", 0.0591, 0.7704, 0.5989], ["C", "2i", 0.1288, 0.6231, 0.7199], ["C", "2i", 0.132, 0.0186, 0.8966], ["C", "2i", 0.1101, 0.0769, 0.1465], ["C", "2i", 0.1428, 0.2296, 0.4915], ["C", "2i", 0.2152, 0.9174, 0.257], ["C", "2i", 0.2057, 0.1485, 0.8637], ["C", "2i", 0.2722, 0.4417, 0.4281], ["C", "2i", 0.2909, 0.0482, 0.2249], ["C", "2i", 0.2907, 0.8716, 0.6429], ["C", "2i", 0.3473, 0.3695, 0.5039], ["C", "2i", 0.3642, 0.7244, 0.7646], ["C", "2i", 0.4269, 0.5752, 0.4233], ["C", "2i", 0.4686, 0.2431, 0.9123], ["C", "2i", 0.4532, 0.8486, 0.7274], ["C", "2i", 0.4509, 0.6099, 0.1212], ["H", "2i", 0.0659, 0.5297, 0.7517], ["H", "2i", 0.0748, 0.2776, 0.7579], ["H", "2i", 0.1538, 0.1766, 0.119], ["H", "2i", 0.2691, 0.9919, 0.9557], ["H", "2i", 0.3458, 0.8899, 0.3173], ["H", "2i", 0.346, 0.9656, 0.6111], ["H", "2i", 0.3714, 0.6334, 0.3661], ["H", "2i", 0.4769, 0.7071, 0.8315], ["O", "2i", 0.3737, 0.782, 0.0205], ["F", "2i", -0.0097, 0.7751, 0.4308], ["F", "2i", 0.1937, 0.5444, 0.0793], ["F", "2i", 0.2774, 0.1086, 0.486], ["F", "2i", 0.3643, 0.4812, 0.9001], ["F", "2i", 0.4571, 0.626, 0.2165]], "relaxed_in": "r²SCAN+rVV10", "before_relaxation": {"source": "a measured one from the Crystallography Open Database", "space_group": "P-1", "cell": {"a": 4.881, "b": 9.698, "c": 14.926, "alpha": 97.61, "beta": 99.36, "gamma": 98.38}, "sites": [["C", "2i", 0.0271, 0.3554, 0.3676], ["C", "2i", 0.039, 0.1605, 0.778], ["C", "2i", 0.0671, 0.7618, 0.5946], ["C", "2i", 0.1143, 0.6266, 0.7168], ["C", "2i", 0.1151, 0.0145, 0.8916], ["C", "2i", 0.1213, 0.0802, 0.1518], ["C", "2i", 0.1286, 0.243, 0.4956], ["C", "2i", 0.1996, 0.934, 0.2656], ["C", "2i", 0.201, 0.1368, 0.858], ["C", "2i", 0.2787, 0.4414, 0.4282], ["C", "2i", 0.2885, 0.0562, 0.231], ["C", "2i", 0.3022, 0.8596, 0.6362], ["C", "2i", 0.3389, 0.3767, 0.5064], ["C", "2i", 0.3531, 0.725, 0.7606], ["C", "2i", 0.4416, 0.5666, 0.4206], ["C", "2i", 0.4535, 0.2348, 0.91], ["C", "2i", 0.4535, 0.8418, 0.7215], ["C", "2i", 0.459, 0.6245, 0.122], ["H", "2i", 0.0509, 0.5487, 0.7446], ["H", "2i", 0.0934, 0.2426, 0.7526], ["H", "2i", 0.1717, 0.1638, 0.1272], ["H", "2i", 0.2228, 0.9956, 0.9462], ["H", "2i", 0.306, 0.915, 0.3196], ["H", "2i", 0.3615, 0.9377, 0.6077], ["H", "2i", 0.4053, 0.6116, 0.3681], ["H", "2i", 0.45, 0.7124, 0.8186], ["O", "2i", 0.4018, 0.7862, 0.0203], ["F", "2i", 0.0139, 0.7608, 0.4309], ["F", "2i", 0.228, 0.549, 0.0698], ["F", "2i", 0.2571, 0.1254, 0.4974], ["F", "2i", 0.3359, 0.4558, 0.883], ["F", "2i", 0.4222, 0.6368, 0.208]]}}, "values": {"formation_energy_eV_per_atom": -0.379, "energy_above_hull_meV_per_atom": 266, "cohesive_energy_eV_per_atom": 5.53, "band_gap_eV": 1.87, "gap_is_direct": true, "least_direct_gap_eV": 1.87, "density_g_per_cm3": 1.76, "volume_Å3_per_atom": 9.87, "magnetic_order": "none", "covalent_groups_of_non_metals_per_formula_unit": {"C36H16F10O2": 1}, "dimensions_of_bonding": 0, "is_polar": false, "nearest_neighbours_Å": {"C–H": 1.08, "C–O": 1.21, "C–F": 1.32, "C–C": 1.37}, "neighbours": {"C1, C3, C9, C10, C11, C13 and C17": "3 C at 1.37 to 1.51 Å", "C2, C4, C5, C6, C8, C12, C14 and C15": "1 H at 1.08 Å and 2 C at 1.37 to 1.41 Å (C–C–C 117 to 122°)", "C7": "2 F at 1.38 Å and 2 C at 1.51 Å", "C16": "1 O at 1.21 Å and 2 C at 1.46 and 1.56 Å", "C18": "3 F (1 at 1.32 and 2 at 1.35 Å) and 1 C at 1.56 Å", "H1, H2, H3, H4, H5, H6, H7 and H8": "1 C at 1.08 Å", "O": "1 C at 1.21 Å", "F1, F2, F3, F4 and F5": "1 C at 1.32 to 1.38 Å"}, "lowest_mixture_of_other_formulas": [{"formula": "C", "share_of_atoms": 0.555}, {"formula": "(H3O)(HF)3F", "space_group": "P-1", "share_of_atoms": 0.344, "formation_energy_eV_per_atom": -1.541, "structure_is_from": "the Materials Project"}, {"formula": "HF", "space_group": "Cmc2_1", "share_of_atoms": 0.062, "formation_energy_eV_per_atom": -1.678, "structure_is_from": "our own calculations"}, {"formula": "CH4", "space_group": "I-43m", "share_of_atoms": 0.039, "formation_energy_eV_per_atom": -0.258, "structure_is_from": "the Materials Project"}], "energy_above_that_mixture_meV_per_atom": 266}, "measured": ["Measured at 200 K: a = 4.881 Å, b = 9.698 Å, c = 14.926 Å, α = 97.61°, β = 99.36° and γ = 98.38° (Marsh, Acta Crystallographica B, 2009; COD 2104563). The relaxed volume is 7.2% smaller. In the measured cell, the relaxed fractional coordinates put the farthest atom 0.37 Å from its measured place."], "notes_on_the_results": {"notes": ["DFT reaches this structure both by itself and after a learned potential has taken the relaxation's first steps. No distortion of lower symmetry was looked for, except any that an order of spins or orbitals brings, so the crystal may be unstable against one.", "Its volume ends 7% smaller than in the measured structure from which it began. The calculation leaves out thermal and zero-point expansion.", "The strongest bonds, judged by their lengths, form separate C₃₆H₁₆O₂F₁₀ groups, and the shortest contact between those is H–F at 2.25 Å. Between atoms other than H it is F–F at 2.67 Å.", "No moments survive from a start with parallel spins.", "The band gap is direct, at the zone-boundary point k = (0.5, 0, 0). The valence bands are as high at a point near k = (−0.42, 0.42, 0.58), to within 0.01 eV. Here k is in the reciprocal axes of the conventional cell.", "In our tests on crystals of molecules, so narrow a gap in r²SCAN+rVV10 was typically 25 to 40% narrower than HSE06's, which may itself be too narrow."]}, "run_times": {"relaxation_and_ground_state": ["The learned potential PET-MAD, first guess at the structure, which DFT may not use (64 atoms): 60 s on 4 vCPUs (AMD EPYC).", "r²SCAN+rVV10 single point, 2 runs (64 atoms, 16 k-points, spin-polarised): 39 to 51 s each on 16 vCPUs (Intel Xeon).", "r²SCAN+rVV10 relaxation, 4 runs (64 atoms): from 31 s (72 k-points, 2 steps) to 78 s (16 k-points, 15 steps) on 16 vCPUs (Intel Xeon), summing to 3.0 min.", "r²SCAN+rVV10 single point with band energies, 2 runs (64 atoms, 20 k-points): 23 s (bands at 22 k-points) and 39 s (bands at 53 k-points) on 16 vCPUs (Intel Xeon).", "Together these used 92 vCPU-minutes."]}}